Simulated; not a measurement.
{"material": "amorphous Sn₇₉Al₇In₇Zn₇ oxide", "nominal_atomic_percent": {"Al": 2.45, "In": 2.45, "O": 65.03, "Sn": 27.62, "Zn": 2.45}, "how_its_cells_were_made": "The learned potential PET-MAD-S 1.6 cooled 6 melts of about 100 atoms (starting temperature 3200 to 3600 K) at 70 to 79 K/ps, with its pressure corrected to DFT's, to 45% of their starting temperature, and then to 300 K in a few ps. VASP, in r²SCAN+rVV10 without spin, then relaxed each glass's atoms and volume at 0 K. Springs kept the hot anions from pairing. So fast a quench leaves more disorder than a real glass has, and the composition may really crystallise or unmix.", "cells": 6, "density": {"method": "The volume that VASP's r²SCAN+rVV10 gave after the learned potential's quench.", "known_error": "It was 4% from the measured density (root mean square) in 45 oxide glasses and dense films.", "g_per_cm3": 6.41}, "thermal_conductivity": {"method": "Calculated by the harmonic theory of Allen and Feldman, in r²SCAN+rVV10 without spin, by our plane-wave PAW DFT code. That relaxed each cell's atoms again at its volume, to 0.003 eV/Å, and found its force constants by perturbation theory, at 500 eV and Γ. They were interpolated to 4×4×4 wavevectors, with the long-ranged forces of the Born charges. A mode's diffusivity sums its couplings to the others by the heat flux, and we gave that sum's delta function a Gaussian's standard deviation of 1.1 meV, which is four spacings of the lower half of the modes. The modes have Bose–Einstein statistics, and the structure is frozen at every temperature. Anharmonicity, the long free paths of sound waves, any electrons' heat and a film's interfaces are left out.", "known_error": "It usually reads low, and it failed its check on films. For about 55 bulk oxide glasses at room temperature, it gave a median 0.8 of the measured value, and 0.65 to 1.1 for eight in ten. About a quarter of those were measured as diffusivities, which we multiplied by our own heat capacities. For 19 oxide and nitride films the median was 0.8 too, but that range was 0.5 to 1.6, and it predicted the changes between one laboratory's films no better than assuming none. In–Zn and In–Ga–Zn oxides read 0.45 to 0.75, and no oxide of Hf or Zr could be checked. Other temperatures are nearly unchecked, and the cold values can be much lower still, as Si₃N₄'s was at 100 K.", "numerical_tests": "In tests on three to fourteen oxide cells each, other k-points, a higher cutoff or HSE06 moved the value at 300 K by under 2%. Twice the atoms moved Al₂O₃'s by 2%, and SiO₂'s by −1 ± 8%. VASP's force constants, with our own sum, agreed within 3% in two cells.", "at_300_k_w_per_m_k": 0.818, "its_standard_error_over_the_cells": 0.006, "by_cell_at_300_k_w_per_m_k": {"1": 0.811, "2": 0.825, "3": 0.83, "4": 0.837, "5": 0.796, "6": 0.809}, "thermal_diffusivity_at_300_k_mm2_per_s": 0.329, "by_temperature_w_per_m_k": {"100 K": 0.436, "150 K": 0.586, "200 K": 0.691, "250 K": 0.765, "300 K": 0.818, "400 K": 0.883, "500 K": 0.919, "600 K": 0.941}}, "minimum_thermal_conductivity": {"method": "Cahill and Pohl's formula, for comparison, with the speeds of sound from Voigt's averages of VASP's r²SCAN+rVV10 elastic constants. For those a learned potential proposed how the ions follow a strain.", "known_error": "For about 75 oxides and nitrides, the value at 300 K was a median 1.0 times the measured one, and 0.7 to 1.6 for eight in ten. Such cells' Young's moduli average about a fifth under the measured ones, so the speeds are probably a tenth low.", "longitudinal_and_transverse_speeds_km_per_s": [5.4, 2.74], "at_300_k_w_per_m_k": 0.99, "at_high_temperature_w_per_m_k": 1.1}, "thermodynamics": {"method": "Our harmonic sums over the same r²SCAN+rVV10 modes of our DFT code, at constant volume.", "known_error": "They weren't checked against measurements. They leave out anharmonicity, expansion, the glass transition and the configurational entropy.", "heat_capacity_j_per_g_k": {"100 K": 0.159, "150 K": 0.24, "200 K": 0.304, "250 K": 0.352, "300 K": 0.388, "400 K": 0.433, "500 K": 0.46, "600 K": 0.475}, "vibrational_entropy_at_300_k_j_per_k_and_mole_of_atoms": 19.5, "zero_point_energy_mev_per_atom": 69.3}, "vibrations": {"method": "Our sums over the same harmonic r²SCAN+rVV10 modes and Allen–Feldman diffusivities of our DFT code, with the cells pooled. A participation ratio is 1 where all atoms share a mode's energy equally.", "known_error": "They weren't checked against measurements. In four cells of various glasses, VASP's wavenumbers agreed within about 5 cm⁻¹ (root mean square). So small a cell describes the lowest band poorly, and overstates a localised mode's participation ratio.", "columns": ["per cent of the modes", "their mean diffusivity in mm²/s", "per cent of the conductivity at 300 K", "their mean participation ratio at Γ", "per cent of the infrared intensity at Γ, by the Born charges of every cell"], "by_wavenumber_per_cm": {"0 to 50": [1.3, 1.092, 5.5, 0.15, 0.1], "50 to 100": [6.9, 0.537, 14.9, 0.25, 0.9], "100 to 150": [9.8, 0.444, 17.2, 0.3, 1.9], "150 to 200": [9.6, 0.398, 14.6, 0.37, 4.1], "200 to 250": [9.2, 0.329, 11.2, 0.4, 6.9], "250 to 300": [8.3, 0.267, 7.8, 0.4, 8.4], "300 to 350": [6.4, 0.233, 5.0, 0.34, 8.0], "350 to 400": [5.3, 0.183, 3.0, 0.27, 7.5], "400 to 450": [5.8, 0.217, 3.7, 0.26, 9.8], "450 to 500": [6.5, 0.252, 4.4, 0.28, 13.0], "500 to 550": [6.2, 0.275, 4.2, 0.28, 12.0], "550 to 600": [5.9, 0.247, 3.3, 0.25, 7.7], "600 to 650": [5.1, 0.226, 2.3, 0.23, 6.5], "650 to 700": [4.8, 0.19, 1.7, 0.19, 4.9], "700 to 750": [4.0, 0.139, 0.9, 0.12, 4.0], "750 to 800": [3.1, 0.087, 0.4, 0.08, 2.4], "800 to 850": [1.2, 0.057, 0.1, 0.05, 1.3], "850 to 900": [0.3, 0.019, 0.0, 0.04, 0.4], "900 to 950": [0.1, 0.029, 0.0, 0.06, 0.2]}}, "dielectric_response": {"method": "Perturbation theory in r²SCAN+rVV10 by our DFT code, on a shifted 2×2×2 mesh, with the ions' part from the harmonic modes at Γ. One soft mode can dominate that part in a cell, so these are medians over every cell.", "known_error": "These weren't themselves checked against measurements. In 356 oxide cells both constants were a median 2% above those of a method in VASP, whose static constant erred by about 25% against measured oxides. That one was 1.6 to 1.8 times too high for five of nine films with much La or Zr, and only 0.4 to 0.6 of the four highest measured constants, those of Nb₂O₅, SrTa₂O₆, LaLuO₃ and a bismuth borate.", "electronic_dielectric_constant": 4.22, "static_dielectric_constant": 15.1, "mean_born_charges_e": {"Al": 2.93, "In": 3.38, "O": -2.06, "Sn": 4.09, "Zn": 2.31}}, "run_times": ["r²SCAN+rVV10 relaxation, perturbation theory with a field and Allen–Feldman sums in our DFT code, 6 runs (98 to 100 atoms): 582 to 727 s each on 16 vCPUs (AMD EPYC)."]}